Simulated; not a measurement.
{"step": "AlI2* → AlI* + I*", "face": "γ-TiAl(110)", "about": "Part of a network of reactions for the thermal atomic layer deposition of TiAl on itself. The slab was cut from the crystal at rev-vdW-DF2's lattice (a = 2.808, c = 4.064 Å), and is 8.4 Å thick, with its lowest 57% of atoms held and Al outermost. Its indices are those of the usual four-atom cell, whose a is √2 times that one. In rev-vdW-DF2 it had the lowest surface energy, by only 1 to 3%, of 8 endings of 5 low-index faces that aren't polar, each in its smallest cell, at chemical potentials midway between those of the film's equilibria with its two neighbouring solids. In rev-vdW-DF2's tests of this slab with Cl, CO and an adatom, a finer k-mesh than the energies' moved an energy of adsorption by up to 0.02 eV (1.3%), a wider cell (where the site was the same) by 0.02 eV (1.4%), and more held layers by 0.09 eV (6.0%), where the percentages are of those energies' mean size. The film is taken to be this form of the crystal, though it may grow in another, or be amorphous. The clean slab has no moment in rev-vdW-DF2, but r²SCAN+rVV10 has a magnetic state that is 5 meV an atom lower, which isn't used.", "method": "Plane-wave PAW DFT in our DFT code. rev-vdW-DF2 made the structures and vibrations, from starts that learned potentials proposed, and r²SCAN+rVV10, optB88-vdW and RPBE are single points on those structures. optB88-vdW is close kin to rev-vdW-DF2, so their agreement shows little, and RPBE has no dispersion, so it binds large fragments too weakly. A star marks what is adsorbed. Each fragment is alone in its cell on a clean face, where a film that grows is crowded and rough. Energies are electronic, with no zero-point energy unless they say so. The slab is Al48Ti36, with its lowest 48 atoms held, in a cell of 1.37 nm² by 25 Å, with a dipole correction. Its k-mesh is 2×2 shifted for structures and 3×3 for energies, which are extrapolated from a Gaussian smearing of 0.2 eV. Each energy had a search for lower electronic states. rev-vdW-DF2's also tested for a magnet, and the other methods have spin only where it found one. Wavenumbers are with the slab held still, so by the reduced mass the stretch of a bond to one of its atoms is too low, by up to about half where that atom is much the lighter. Reactants and products are each at their lowest found, and apart, from runs that aren't among those timed here. Atoms count as bonded within 1.22 times the sum of their covalent radii plus 0.1 Å, and hollows of different stacking aren't told apart.", "search": "The learned potential PET-MAD began 18 scans and 40 guesses with the bonds half made, and refined the lowest, which it also tried at 24 other places. Another learned potential climbed from 32 copies of the lowest tops. DFT tried 3 of the lowest paths, and a lower one may exist. Moves between sites and conformers are taken to be faster than the step. One calculator jumped between all these structures, which is the likely cause of any warning on its trajectory's energy.", "known_errors": ["Against 15 barriers of small molecules on Ru, Rh, Ir and NiAl, derived from measurements (three are those of functionals that match molecular beams, one of them RPBE), the mean absolute error was 0.41 eV (46% of the mean size) in rev-vdW-DF2, 0.50 (55%) in r²SCAN+rVV10, 0.35 (39%) in optB88-vdW and 0.16 (18%) in RPBE. On average rev-vdW-DF2 put the 7 from the gas 0.56 eV (77%) too low, the 5 splittings on the surface 0.29 eV (31%) too low and the 3 recombinations 0.28 eV (22%) too high. In rev-vdW-DF2, 29 differences between them of over 0.2 eV (0.87 on average) were 58% off, and 86% had the right sign. So rev-vdW-DF2 missed our pass mark (0.2 eV and 25%, with differences under 50% off and 85% right in sign). RPBE met it. Trends between faces are barely tested. No measured case had a halogen, a precursor or a large ligand, or was on Mo or a silicide.", "In all 26 whole reactions that were checked against tabulated enthalpies (of metal halides, carbonyls and RuO₄), all four methods put the way from the gaseous precursor to the film too far uphill, by a mean 1.6 to 1.9 eV a molecule (47% to 57% of the mean size). Their spread doesn't show this error, and how it's shared among the steps is unknown.", "A random 162 steps were searched again on PET-MAD alone, about three times as hard and from another seed. In rev-vdW-DF2 its top was over 0.1 eV lower (about 14% of a typical barrier) in 24, and that much higher in 11. Only 10 of the lower ones were converged saddles that lead to the products, and those were at most 0.5 eV lower.", "As a test of the program alone, VASP made r²SCAN+rVV10 single points on the same structures for 1099 steps of smaller fragments without spin. Its barriers differed from our DFT code's by a mean 0.004 eV (0.6% of their mean size), and by at most 0.03."], "outcome": "The top is a saddle that was converged on DFT's forces, with a negative curvature along its mode. DFT relaxations from its two sides gave the structures before and after it. Those could stop at 0.05 eV/Å, so either may be a shelf and no true minimum.", "top_above_the_reactants_eV": {"rev-vdW-DF2": 0.22, "r²SCAN+rVV10": 0.25, "optB88-vdW": 0.21, "RPBE": 0.24, "range": "0.04 eV, 17% of their mean size (0.04 eV without RPBE)"}, "reaction_energy_eV": {"rev-vdW-DF2": 0.17, "r²SCAN+rVV10": 0.19, "optB88-vdW": 0.16, "RPBE": 0.13, "range": "0.06 eV, 37% of their mean size (0.03 eV without RPBE)", "signs": "agree"}, "rates": {"about": "By transition-state theory, at kT/h over the highest in free energy of the top and the two sides, with no tunnelling, diffusion or count of equivalent paths. Where two fragments meet, a constant is per site, and is to be multiplied by both coverages. The adsorbate's atoms vibrate harmonically on a rigid slab, with imaginary modes and those under 50 cm⁻¹ raised to that, which understates the entropy of what is loosely bound.", "°C": [200, 300, 400], "forward": {"rev-vdW-DF2_zero_point_change_to_the_top_eV": -0.01, "rev-vdW-DF2_prefactor_over_the_top_at_300_°C_per_s": "2.4e+12", "log10_rate_constant_per_s": {"rev-vdW-DF2": [10.1, 10.5, 10.8], "r²SCAN+rVV10": [9.7, 10.2, 10.5], "optB88-vdW": [10.1, 10.5, 10.8], "RPBE": [9.9, 10.3, 10.6], "range": [0.4, 0.3, 0.3], "range_without_RPBE": [0.4, 0.3, 0.3]}}, "backward": {"rev-vdW-DF2_zero_point_change_to_the_top_eV": 0.0, "rev-vdW-DF2_prefactor_over_the_top_at_300_°C_per_s": "1.6e+12", "log10_rate_constant_per_s": {"rev-vdW-DF2": [11.7, 11.8, 11.9], "r²SCAN+rVV10": [11.6, 11.7, 11.8], "optB88-vdW": [11.7, 11.8, 11.8], "RPBE": [11.0, 11.2, 11.4], "range": [0.7, 0.6, 0.5], "range_without_RPBE": [0.1, 0.1, 0.1]}}}, "in_rev-vdW-DF2": {"apart": {"AlI2*": "Al to 4 Al and 1 Ti; I to 1 Al (×2)", "AlI*": "Al to 4 Al and 1 Ti", "I*": "I to 2 Al"}, "along_the_path": {"before": {"eV_against_the_top_on_the_structures_mesh": -0.22, "parting_Al1–I3_Å": 2.68, "bonded": "Al to 4 Al and 1 Ti; I to 1 Al (×2)"}, "top": {"eV_against_the_top_on_the_structures_mesh": 0.0, "parting_Al1–I3_Å": 3.24, "bonded": "Al to 4 Al and 1 Ti; I to 2 Al"}, "after": {"eV_against_the_top_on_the_structures_mesh": -0.07, "parting_Al1–I3_Å": 3.99, "bonded": "Al to 4 Al and 1 Ti; I to 2 Al"}}, "at_the_top": {"bonds_to_the_slab_Å": {"Al1–Ti(s)": [2.55], "Al1–Al(s)": [2.81, 2.83, 2.85, 2.87], "I3–Al(s)": [2.76, 3.16]}, "own_bonds_Å": {"Al1–I2": 2.53, "Al1–I3": 3.24}, "bader_charge_e": -0.9, "bader_charges_e": {"Al1": 0.45, "I2": -0.69, "I3": -0.66}, "work_function_eV": {"clean": 4.29, "with_it": 4.68}, "d_band_centre_of_the_bonded_atoms_when_clean_eV": 1.13, "largest_move_of_a_slab_atom_Å": 0.18, "wavenumbers_cm-1": "33i 17 25 40 69 95 124 198 384", "structure_Å": "Al1 0.00 0.00 1.23; I2 -0.73 0.88 3.48; I3 1.79 -2.33 2.60; Ti(s) -0.01 0.06 -1.32; Al(s) -2.16 -1.34 -0.01; Al(s) 2.19 -1.32 0.06; Al(s) -2.15 1.46 0.00; Al(s) 2.12 1.46 0.00; Al(s) 2.04 -4.16 0.03"}}, "run_times": ["a search for a fragment's poses with the learned potential PET-MAD (87 atoms): 373 s on 16 vCPUs (AMD EPYC).", "a search for a step's saddles with the learned potential PET-MAD (87 atoms): 423 s on 16 vCPUs (Intel Xeon).", "rev-vdW-DF2 search for a saddle and its ends in our DFT code, with the learned potential PET-MAD choosing the steps, 2 runs (87 atoms): 223 to 840 s each on 16 vCPUs (AMD EPYC, Intel Xeon).", "rev-vdW-DF2 relaxation of a slab in our DFT code (84 atoms): 24 s on 16 vCPUs (AMD EPYC).", "rev-vdW-DF2 single point on a slab in our DFT code, with a search for lower electronic states, 3 runs (84 to 87 atoms): 22 to 1,350 s each on 16 vCPUs (AMD EPYC, Intel Xeon).", "r²SCAN+rVV10 single point on a slab in our DFT code, with a search for lower electronic states, 2 runs (84 to 87 atoms): 85 to 259 s each on 16 vCPUs (AMD EPYC, Intel Xeon).", "optB88-vdW single point on a slab in our DFT code, with a search for lower electronic states, 2 runs (84 to 87 atoms): 35 to 77 s each on 16 vCPUs (AMD EPYC, Intel Xeon).", "RPBE single point on a slab in our DFT code, with a search for lower electronic states, 2 runs (84 to 87 atoms): 26 to 59 s each on 16 vCPUs (AMD EPYC, Intel Xeon).", "searches for saddles and their ends with a learned potential, and not DFT (87 atoms): 30 s on one shared H100.", "rev-vdW-DF2 force constants of an adsorbate by finite differences in our DFT code (87 atoms): 765 s on 16 vCPUs (Intel Xeon)."]}